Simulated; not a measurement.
{"formula": "CaInBr3", "space_group": "Cmcm", "property": "Seebeck coefficient against doping and temperature", "of": {"carriers": "holes"}, "method": {"name": "Boltzmann equation at a constant relaxation time, on HSE06's bands with spin–orbit coupling, as our own script fitted them to its levels and r²SCAN's", "program": "The DFT code and BoltzTraP2 26.3.1", "known_error": "In our only tests with gaps over 1 eV in r²SCAN, on three oxides and TiCoSb, whose gaps reach 2.2 eV, it fell short of all 14 measured coefficients, typically by a third. Our checks add no k-points between the lines that a note describes, so a value can occasionally be off by several times what they show, above all where many bands cross near an edge, as in a supercell."}, "notes": ["Each mass is that of one parabolic band with as many holes and the same conductivity or Seebeck coefficient.", "The values without an axis are for grains of all orientations side by side.", "While one sign of carrier conducts, the coefficient depends on how the relaxation time changes with energy, and not on its length. The second set of values has scattering in proportion to the density of states, which in doped crystals missed measurements by more, nearly always falling short, and sometimes had the wrong sign.", "The highest power factor is sought among the dopings of 10¹⁷ to 10²¹ per cm³ that give the coefficient the carriers' own sign, and leave the Fermi level within 0.5 eV of the gap.", "Doping only moves the Fermi level in the static crystal's bands, which is crude at 10²¹ per cm³. Phonon drag and polarons are left out, and whether the crystal can be so doped or so heated isn't calculated.", "The remaining notes are on the crystal's structure and ground state.", "The gap of a halide in r²SCAN+rVV10 is typically 25 to 35% too narrow, by our tests."], "values": {"net_doping_per_cm3": [1e+18, 1e+19, 1e+20, 1e+21], "seebeck_coefficient_microvolt_per_K": {"300 K": [544, 347, 166, 57], "600 K": [649, 451, 260, 104], "900 K": [710, 511, 316, 140]}, "seebeck_coefficient_with_scattering_by_density_of_states_microvolt_per_K": {"300 K": [485, 289, 110, 1], "600 K": [576, 378, 186, 36], "900 K": [635, 437, 242, 76]}, "seebeck_coefficient_by_axis_microvolt_per_K": {"a": {"300 K": [549, 353, 174, 74], "600 K": [670, 472, 282, 131], "900 K": [736, 538, 343, 166]}, "b": {"300 K": [531, 334, 150, 18], "600 K": [619, 421, 228, 72], "900 K": [681, 483, 288, 123]}, "c": {"300 K": [548, 352, 171, null], "600 K": [651, 453, 260, null], "900 K": [704, 506, 310, 127]}}, "conductivity_over_relaxation_time_1e18_per_ohm_m_s": {"300 K": [0.018, 0.18, 1.7, 12], "600 K": [0.015, 0.15, 1.4, 11], "900 K": [0.012, 0.12, 1.1, 9.2]}, "conductivity_over_relaxation_time_by_axis_1e18_per_ohm_m_s": {"a": {"300 K": [0.014, 0.14, 1.3, 11], "600 K": [0.012, 0.12, 1.2, 11], "900 K": [0.011, 0.11, 1.1, 9.9]}, "b": {"300 K": [0.015, 0.14, 1.3, 6.1], "600 K": [0.0099, 0.098, 0.91, 5.0], "900 K": [0.0068, 0.068, 0.64, 4.3]}, "c": {"300 K": [0.026, 0.26, 2.5, 19], "600 K": [0.022, 0.22, 2.1, 16], "900 K": [0.017, 0.17, 1.7, 13]}}, "fermi_level_below_the_valence_band_top_eV": {"300 K": [-0.1, -0.04, 0.04, 0.18], "600 K": [-0.26, -0.14, -0.02, 0.16], "900 K": [-0.46, -0.28, -0.09, 0.13]}, "conductivity_mass_in_electron_masses": {"300 K": [1.5, 1.5, 1.6, 2.3], "600 K": [1.9, 1.9, 2.0, 2.7], "900 K": [2.4, 2.4, 2.5, 3.1]}, "seebeck_mass_in_electron_masses": {"300 K": [1.5, 1.5, 1.5, 1.9], "600 K": [1.7, 1.7, 1.7, 1.9], "900 K": [1.8, 1.8, 1.8, 1.8]}, "highest_power_factor_over_relaxation_time_1e10_W_per_m_K2_s": {"300 K": 4.9, "600 K": 13, "900 K": 19}, "doping_at_that_power_factor_per_cm3": {"300 K": 2e+20, "600 K": 5e+20, "900 K": 7e+20}, "seebeck_coefficient_at_that_power_factor_microvolt_per_K": {"300 K": 130, "600 K": 149, "900 K": 167}, "gap_of_these_bands_eV": 3.71}, "structure": {"cell": {"a": 4.223, "b": 13.864, "c": 10.828}, "sites": [["Ca", "4a", 0, 0, 0], ["In", "4c", 0, 0.2601, 0.25], ["Br", "4c", 0, 0.9328, 0.25], ["Br", "8f", 0, 0.3626, 0.5469]], "relaxed_in": "r²SCAN+rVV10", "starting_structure": "a calculated one from the Materials Project"}, "ground_state": {"method": "r²SCAN+rVV10", "program": "dft", "energy_above_hull_meV_per_atom": 0, "magnetic_order": "none"}, "notes_on_the_results": {"notes": ["The bands are r²SCAN's, corrected by a fit to HSE06's own levels at 52 k-points. Near the edges the fit misses a point that is left out of it by about 2 meV, on average.", "The bands have a gap of 3.71 eV, against a gap of 3.30 eV in r²SCAN with spin–orbit coupling.", "Within 0.3 eV of their top, the valence bands have maxima at Γ (one valley).", "The sums count the calculated bands' states within 1.2 eV of the band edges, with BoltzTraP2's limit on the Fermi function's argument (fd._FD_XMAX) set to 60. For the second set, our script finds the mean squared velocity at each energy in bins of 0.005 meV, on up to eight randomly shifted k-meshes.", "BoltzTraP2 interpolated the bands from 401 k-points that symmetry leaves distinct, and misses further points near the edges by about 1 meV. The crystal's lattice planes lie up to 10.8 Å apart, so each k-point near a band edge was put on a line of 12 across the zone, at right angles to those planes. As a check, the sums were repeated with lines of half as many, and with a Fourier series that is smoother from one line to the next, each time with other random shifts. That changes the given tables of Seebeck coefficients and conductivities by 5% or less, with a coefficient's size taken as at least 86 μV/K and at most 500. Any that it changes by over 5%, or doesn't give, is null, as is an axis's coefficient wherever its conductivity is. So is any mass or power factor that rests on one, or itself changes by over 10%, or whose best doping isn't settled.", "The remaining notes are on the crystal's structure and ground state.", "An estimate puts this formula's other structure higher. It rests on a stored DFT result in the DFT code's r²SCAN, shifted by a fit to the scale of the DFT code's r²SCAN+rVV10. Only the shift depends on a structure that a learned potential relaxed."]}, "run_times": {"this_property": ["r²SCAN single point, 2 runs (10 atoms): 7 s (48 k-points) and 12 s (144 k-points) on 4 vCPUs (AMD EPYC).", "r²SCAN single point with band energies, 2 runs (10 atoms, 48 k-points): 9 s (bands at 8 k-points) and 15 s (bands at 52 k-points) on 4 vCPUs (AMD EPYC).", "r²SCAN+SOC single point with band energies, 5 runs (10 atoms, 48 k-points): from 8 s (bands at 6 k-points) to 39 s (bands at 127 k-points) on 16 vCPUs (AMD EPYC), summing to 85 s.", "Gaussian-process model of a hybrid's correction to the bands, 3 runs: 1 to 2 s each on 4 vCPUs (AMD EPYC), summing to 5 s.", "HSE06+SOC single point with band energies, 2 runs (10 atoms, 12 k-points, light settings): 76 s (bands at 20 k-points) and 1.9 min (bands at 26 k-points) on 16 vCPUs (AMD EPYC).", "r²SCAN+SOC single point with band energies, 2 runs (10 atoms, 48 k-points): 49 s (bands at 131 k-points) and 1.8 min (bands at 130 k-points) on 16 vCPUs (Intel Xeon).", "BoltzTraP2, band interpolation and Boltzmann transport, 3 runs (10 atoms, 6 bands): from 9 s (243 irreducible k-points) to 11 s (401 irreducible k-points) on 4 vCPUs (AMD EPYC), summing to 30 s.", "BoltzTraP2, band interpolation and search for valleys (10 atoms, 6 bands, 146 irreducible k-points): 3 s on 4 vCPUs (AMD EPYC).", "Together these used 2.0 vCPU-hours."]}}